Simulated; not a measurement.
{"formula": "Li2Pt3B", "space_group": "P4_332", "property": "relaxed structure and ground state", "method": {"name": "r²SCAN", "program": "VASP 6.6.1", "in_general": "The crystal is relaxed with density functional theory in VASP, a plane-wave PAW code, using r²SCAN, a meta-GGA functional, with spin. DFT starts from a learned potential's guess (PET-MAD or PET-OMat) where that lies near the starting structure, and from the starting structure too where the guess goes far. A few collinear magnetic orders are tried wherever a moment survives, and the relaxation keeps the starting symmetry unless such an order lowers it. All this is at 0 K, for perfectly ordered crystals, without zero-point energy, spin–orbit coupling, a Hubbard U or long-range dispersion forces. VASP gives the energies, forces and stresses, and our own optimiser moves the atoms and the cell, with the stress corrected for the finite cutoff."}, "values": {"volume_Å3_per_atom": 13.04, "density_g_per_cm3": 12.95, "formation_energy_eV_per_atom": -0.609, "cohesive_energy_eV_per_atom": 4.99, "band_gap_eV": 0.0, "magnetic_order": "none"}, "structure": {"cell": {"a": 6.789}, "sites": [["Li", "8c", 0.4461, 0.4461, 0.4461], ["Pt", "12d", 0.125, 0.688, 0.562], ["B", "4a", 0.125, 0.125, 0.125]], "relaxed_in": "r²SCAN", "starting_structure": "a measured one from the Crystallography Open Database", "before_relaxation": {"space_group": "P4_332", "cell": {"a": 6.755}, "sites": [["Li", "8c", 0.457, 0.457, 0.457], ["Pt", "12d", 0.125, 0.6921, 0.5579], ["B", "4a", 0.125, 0.125, 0.125]]}}, "measured": ["Measured at an unlisted temperature: a = 6.755 Å (Eibenstein and Jung, Journal of Solid State Chemistry, 1997; COD 1511225). The relaxed volume is 1.5% larger. In the measured cell, the relaxed fractional coordinates put every atom within 0.13 Å of its measured place. One Pt atom's 2 nearest Li in the measured crystal lie at a mean of 2.63 Å, and in the relaxed one the same atoms lie at a mean of 2.77 Å. Either the calculation or the measurement may be at fault, since published coordinates are often much less sure than the cell."], "notes_on_the_results": {"notes": ["Relaxed Li₂Pt₃B: space group P4_332, 24 atoms in the primitive cell, 13.04 Å³ per atom, 12.95 g/cm³", "Neighbours: Li has 3 Li at 2.59 Å and 9 Pt (3 at 2.77, 3 at 2.80 and 3 at 2.84 Å). Pt has 2 B at 2.16 Å (148° apart), 4 Pt at 2.75 Å and 6 Li (2 at 2.77, 2 at 2.80 and 2 at 2.84 Å). B has 6 Pt at 2.16 Å.", "Formation energy: −0.609 eV per atom, from bcc Li (space group Im-3m), fcc Pt (space group Fm-3m) and α-rhombohedral B (space group R-3m).", "Magnetism: no moments. No lower state came from starting with parallel spins.", "Band gap (r²SCAN): none, so it is a metal. The density of states at the Fermi level, averaged over about 0.1 eV, is 0.31 per eV per atom."]}, "run_times": {"this_calculation": ["VASP, r²SCAN single point, 3 runs (24 atoms, light settings): from 4.7 min (3×3×3 k-mesh, spin-polarised) to 10 min (5×5×5 k-mesh, spin-polarised) on 4 vCPUs (AMD EPYC), summing to 20 min.", "VASP, r²SCAN single point (24 atoms, 256 k-points): 4.4 min on 16 vCPUs (AMD EPYC).", "The learned potential PET-OMat, finite-difference Hessian to precondition DFT's relaxation, 2 runs (24 atoms): 8 s each on 4 vCPUs (AMD EPYC).", "VASP, r²SCAN relaxation, 2 runs (24 atoms): 6.0 min (256 k-points, 2 steps) and 7.7 min (54 k-points, 3 steps) on 16 vCPUs (AMD EPYC).", "VASP, r²SCAN single point with band energies (24 atoms, 128 k-points, bands at 36 k-points): 8.2 min on 16 vCPUs (AMD EPYC).", "Together these used 8.3 vCPU-hours."]}}